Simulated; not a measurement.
{"formula": "NiSiF6·6H2O", "space_group": "R-3", "property": "effective masses", "method": {"name": "r²SCAN+U+rVV10 without spin–orbit coupling or phonons, as the bare bands' conductivity masses, averaged over each edge's carriers at 300 K", "program": "The DFT code and BoltzTraP2 26.3.1"}, "notes": ["A carrier's mass is the harmonic mean over directions.", "The distance to the next band is the least at one k-point, among the states within 0.1 eV of the edge.", "A density-of-states mass is that of one band with both spins which would hold as many carriers.", "The moments are held in their order, which a real crystal may have lost at 300 K. Another order, even of nearly the same energy, can halve or double a heavy mass.", "Values are capped at 50 mₑ. A heavier mass is only rough, and the interpolation's noise can make it far too light.", "These masses can depend strongly on the U, and with the same U two codes differed by a quarter in one of our tests. Real carriers in such a crystal may hop as small polarons, which are left out.", "Coordinates of k are in the reciprocal axes of the conventional cell.", "The remaining notes are on the crystal's structure and ground state.", "In our tests on oxides of divalent Mn or Ni, the gap in r²SCAN with a U was mostly too narrow, by up to 1.8 eV.", "r²SCAN+U+rVV10 can choose the wrong magnetic order, or give one to a crystal that really has none."], "caution": "Some of these results are doubtful; see the notes after them.", "structure": {"cell": {"a": 9.08, "c": 9.293}, "sites": [["Ni", "3a", 0, 0, 0], ["H", "18f", 0.0339, 0.1926, 0.7771], ["H", "18f", 0.0373, 0.5579, 0.7891], ["Si", "3b", 0, 0, 0.5], ["O", "18f", 0.0028, 0.8148, 0.1237], ["F", "18f", 0.1211, 0.1714, 0.6051]], "relaxed_in": "r²SCAN+U+rVV10 (U = 2.4 eV on Ni)", "starting_structure": "a calculated one from the Alexandria database"}, "values": {"electron_mass_mₑ": "over 50", "electron_masses_by_direction_mₑ": {"in the ab plane": "over 50", "along c": "over 50"}, "electron_density_of_states_mass_mₑ": 33, "effective_density_of_conduction_states_at_300_K_per_cm3": 4.8e+21, "conduction_bottom_at": "zone-boundary point k = (0.5, 0, 0.5)", "distance_to_the_next_conduction_band_of_its_spin_eV": 0.0, "distance_to_the_conduction_bottom_of_the_other_spin_eV": 0.2, "hole_mass_mₑ": 12, "hole_masses_by_direction_mₑ": {"in the ab plane": 10, "along c": 16}, "hole_density_of_states_mass_mₑ": 12, "effective_density_of_valence_states_at_300_K_per_cm3": 1.1e+21, "valence_top_at": "zone-boundary point k = (0, 1, 0.5)", "distance_to_the_next_valence_band_of_its_spin_eV": 0.0, "distance_to_the_valence_top_of_the_other_spin_eV": 0.28}, "ground_state": {"method": "r²SCAN+U+rVV10", "program": "dft", "energy_above_hull_meV_per_atom": 0, "magnetic_order": "ferromagnetic", "kind_of_order_is_decided_in_this_method": false}, "notes_on_the_results": {"notes": ["Electrons, whose edge lies at the zone-boundary point k = (0.5, 0, 0.5): 180 mₑ in the ab plane and 220 along c, with a harmonic mean of 190. Their density-of-states mass, that of one band with both spins which would hold as many carriers as all their valleys do, is 33.3 mₑ. At the edge's own wavevector, the next band of its spin lies 0.04 eV higher. Among the states within 0.1 eV of the edge, that vertical distance falls to zero. The other spin's edge lies about 0.20 eV higher.", "Two bands of one spin meet at the valence top, to within 5 meV.", "The remaining notes are on the crystal's structure and ground state.", "The crystal's relaxation moved far from the starting structure.", "The magnetic order is undecided, since the lowest states are too close to rank with confidence."], "on_the_method": {"known_error": "We have no test on magnets or on crystals of molecules or on bands as narrow as its electrons' and holes', whose masses depend strongly on the functional and the U, and whose real carriers often hop as small polarons."}}, "run_times": {"this_property": ["r²SCAN+U+rVV10 single point with band energies, 6 runs (26 atoms, 160 k-points, spin-polarised): from 10 s (bands at 1 k-point) to 76 s (bands at 320 k-points) on 16 vCPUs (Intel Xeon), summing to 3.8 min.", "BoltzTraP2, band interpolation and Boltzmann transport (26 atoms, 9 bands, 281 irreducible k-points): 6 s on 4 vCPUs (AMD EPYC).", "Together these used 61 vCPU-minutes."]}}